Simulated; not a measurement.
{"formula": "TaNiIrAl", "space_group": "I-4m2", "property": "magnetic moments under pressure", "method": {"name": "r²SCAN, from cells of slightly less and more volume with the shape and atoms relaxed, at 0 K", "program": "dft", "known_error": "In our tests of r²SCAN on three strongly magnetic metals, the net moment's fall with pressure was within 12% of the measured one in two of them, but three times too small in YFe₂, and in 29 crystals whose d ln m/d ln V was 1 or more, another meta-GGA found no magnetic order in half, and typically differed by a factor of two in the rest."}, "notes": ["The values leave out spin–orbit coupling.", "The remaining notes are on the crystal's structure and ground state.", "r²SCAN can give a metal moments that are too large, or that the real one lacks, and can choose the wrong order."], "structure": {"cell": {"a": 4.079, "c": 6.854}, "sites": [["Ta", "2a", 0, 0, 0], ["Ni", "2c", 0, 0.5, 0.25], ["Ir", "2d", 0, 0.5, 0.75], ["Al", "2b", 0, 0, 0.5]], "relaxed_in": "r²SCAN", "starting_structure": "a calculated one from the Alexandria database"}, "values": {"log_moment_slope_with_log_volume": 0.18, "hydrostatic_bulk_modulus_GPa": 233}, "ground_state": {"method": "r²SCAN", "program": "dft", "energy_above_hull_meV_per_atom": 55, "magnetic_order": "ferromagnetic"}, "notes_on_the_results": {"notes": ["With 2% less and more volume (steps of 0.02 in ln V), and the shape and atoms relaxed, in the same magnetic order, the pressure changes by +4.87 and −4.47 GPa, which is a bulk modulus of 233 GPa. Each 1% of volume changes a by 0.38% and c by 0.24%.", "The integral of the spin density's size, which is 0.30 μB per atom, changes by −0.36% when squeezed and by +0.36% when stretched, so d ln m/d ln V is 0.18. The net moment changes by +0.001 and −0.001 μB per formula unit."]}, "run_times": {"this_property": ["r²SCAN relaxation in a fixed cell, 5 runs (4 atoms, 3,888 k-points, spin-polarised, 1 step): 8 to 18 s each on 16 vCPUs, summing to 58 s."]}}